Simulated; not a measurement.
{"formula": "Co4Ni2Pd3", "space_group": "C2/m", "property": "Bader charges", "method": {"name": "r²SCAN, with Bader's analysis of the density", "program": "our DFT code", "known_error": "In our tests on over 100 crystals, our DFT code's and VASP's mean charges of an element differed by 0.01 e in the median, and by about 0.3 e at most, in perchlorates, where our DFT code's match a calculation with all the electrons."}, "notes": ["Sites are numbered by element in the order of the structure's list, and are given only where an element's atoms differ by 0.05 e or more.", "A Bader charge is not an oxidation state: in a salt it's usually smaller, and in an alloy it also counts how the atoms share the space.", "Our own script averages the atoms' charges, and gives any maximum of the density on a bond between two like atoms of a non-metal or metalloid to those atoms.", "Electrons between the atoms, as in an electride, count as an atom's unless the density has a maximum there.", "The remaining notes are on the crystal's structure and ground state.", "r²SCAN puts the magnetic metals Cr, Fe and Co too low in energy beside many of their compounds, so one that has been made can seem unstable, most of all where that element is among its competing phases.", "r²SCAN can give a metal moments that are too large, or that the real one lacks, and can choose the wrong order."], "structure": {"cell": {"a": 10.929, "b": 3.663, "c": 5.811, "beta": 108.39}, "sites": [["Co", "4i", 0.1229, 0, 0.6812], ["Co", "4i", 0.3225, 0, 0.0013], ["Ni", "4i", 0.2257, 0, 0.3311], ["Pd", "2a", 0, 0, 0], ["Pd", "4i", 0.4387, 0, 0.6591]], "relaxed_in": "r²SCAN", "starting_structure": "a calculated one from the Alexandria database"}, "values": {"mean_charges_e": {"Co": 0.25, "Ni": 0.03, "Pd": -0.35}, "charges_of_unlike_sites_e": {"Co1": 0.28, "Co2": 0.22, "Pd1": -0.32, "Pd2": -0.37}, "mean_basin_volumes_Å3": {"Co": 10.9, "Ni": 11.0, "Pd": 15.0}}, "ground_state": {"method": "r²SCAN", "program": "our DFT code", "energy_above_hull_meV_per_atom": 70, "magnetic_order": "ferromagnetic"}, "run_times": {"this_property": ["Our DFT code, r²SCAN single point with Bader charges (9 atoms, 784 k-points, spin-polarised): 85 s on 16 vCPUs (AMD EPYC)."]}}